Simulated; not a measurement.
{"formula": "La2H5", "space_group": "I4_1/amd", "property": "Seebeck coefficient against doping and temperature", "of": {"carriers": "electrons"}, "method": {"name": "Boltzmann equation at a constant relaxation time, on HSE06's bands with spin–orbit coupling, as our own script fitted them to its levels and r²SCAN's", "program": "The DFT code and BoltzTraP2 26.3.1", "known_error": "In our tests on five undoped semimetals at 300 K, it had the wrong sign in two, and missed the measured coefficients by 8 to 79 μV/K, while it gave another, Fe₂VAl, a false gap of about 1 eV. In later tests with the DFT code on ScAs and WSi₂, whose bands overlap by over 1 eV, it had the right signs, and missed their small coefficients by up to 7 μV/K. Our only test on a doped crystal whose bands overlap by over 0.1 eV in r²SCAN was Cu₃SbSe₄, which is really a semiconductor, and there it missed measured coefficients by up to 370 μV/K."}, "notes": ["Each mass is that of one parabolic band with as many electrons and the same conductivity or Seebeck coefficient. Those are of the electrons alone, and count the undoped crystal's own among them.", "The values without an axis are for grains of all orientations side by side.", "While one sign of carrier conducts, the coefficient depends on how the relaxation time changes with energy, and not on its length. The second set of values has scattering in proportion to the density of states, which in doped crystals missed measurements by more, nearly always falling short, and sometimes had the wrong sign. Among undoped semimetals it had the measured sign in CoSi, NbP, NbAs, TaAs and ScAs, but on r²SCAN's bands not in Fe₂VAl.", "Doping only moves the Fermi level in the static crystal's bands, which is crude at 10²¹ per cm³. Phonon drag and polarons are left out, and whether the crystal can be so doped or so heated isn't calculated."], "caution": "Some of these results are doubtful; see the notes after them.", "structure": {"origin_choice": 2, "cell": {"a": 5.593, "c": 11.325}, "sites": [["La", "8e", 0, 0.25, 0.1209], ["H", "4a", 0, 0.75, 0.125], ["H", "16f", 0.2695, 0, 0]], "relaxed_in": "r²SCAN", "starting_structure": "a calculated one from the Materials Project"}, "values": {"net_doping_per_cm3": [1e+18, 1e+19, 1e+20, 1e+21], "seebeck_coefficient_microvolt_per_K": {"300 K": [-3, -3, -3, -6], "600 K": [-7, -7, -8, -12], "900 K": [-12, -12, -12, -16]}, "seebeck_coefficient_with_scattering_by_density_of_states_microvolt_per_K": {"300 K": [9, 9, 10, 17], "600 K": [14, 14, 16, 23], "900 K": [15, 15, 16, 21]}, "seebeck_coefficient_by_axis_microvolt_per_K": {"a": {"300 K": [4, 4, 3, -11], "600 K": [2, 1, 0, -20], "900 K": [-3, -3, -5, -24]}, "c": {"300 K": [-7, -7, -7, -3], "600 K": [-13, -13, -12, -7], "900 K": [-18, -18, -17, -10]}}, "conductivity_over_relaxation_time_1e18_per_ohm_m_s": {"300 K": [120, 120, 120, 130], "600 K": [120, 120, 130, 130], "900 K": [130, 130, 130, 130]}, "conductivity_over_relaxation_time_by_axis_1e18_per_ohm_m_s": {"a": {"300 K": [72, 72, 71, 74], "600 K": [75, 75, 75, 78], "900 K": [79, 79, 79, 83]}, "c": {"300 K": [230, 230, 230, 250], "600 K": [220, 220, 230, 240], "900 K": [220, 220, 220, 230]}}, "undoped_seebeck_coefficient_microvolt_per_K": {"300 K": -3, "600 K": -7, "900 K": -12}, "undoped_seebeck_coefficient_with_scattering_by_density_of_states_microvolt_per_K": {"300 K": 9, "600 K": 14, "900 K": 15}, "undoped_seebeck_coefficient_by_axis_microvolt_per_K": {"a": {"300 K": 4, "600 K": 2, "900 K": -3}, "c": {"300 K": -7, "600 K": -13, "900 K": -18}}, "undoped_conductivity_over_relaxation_time_1e18_per_ohm_m_s": {"300 K": 120, "600 K": 120, "900 K": 130}, "undoped_conductivity_over_relaxation_time_by_axis_1e18_per_ohm_m_s": {"a": {"300 K": 72, "600 K": 75, "900 K": 79}, "c": {"300 K": 230, "600 K": 220, "900 K": 220}}, "undoped_carriers_of_each_sign_per_cm3": {"300 K": 9.4e+20, "600 K": 9.9e+20, "900 K": 1.1e+21}, "fermi_level_above_the_conduction_band_bottom_eV": {"300 K": [0.48, 0.48, 0.49, 0.58], "600 K": [0.47, 0.47, 0.48, 0.57], "900 K": [0.46, 0.46, 0.47, 0.56]}, "conductivity_mass_in_electron_masses": {"300 K": [0.35, 0.35, 0.36, 0.47], "600 K": [0.36, 0.37, 0.38, 0.49], "900 K": [0.39, 0.39, 0.41, 0.51]}, "seebeck_mass_in_electron_masses": {"300 K": [0.44, 0.44, 0.46, 0.75], "600 K": [0.51, 0.51, 0.53, 0.76], "900 K": [0.57, 0.57, 0.59, 0.74]}, "highest_power_factor_over_relaxation_time_1e10_W_per_m_K2_s": {"300 K": 0.47, "600 K": 1.9, "900 K": 3.5}, "doping_at_that_power_factor_per_cm3": {"300 K": 1e+21, "600 K": 1e+21, "900 K": 1e+21}, "seebeck_coefficient_at_that_power_factor_microvolt_per_K": {"300 K": -6, "600 K": -12, "900 K": -16}, "overlap_of_these_bands_eV": 1.09}, "ground_state": {"method": "r²SCAN", "program": "dft", "energy_above_hull_meV_per_atom": 0, "magnetic_order": "none"}, "notes_on_the_results": {"notes": ["The bands are r²SCAN's, corrected by a fit to HSE06's own levels at 54 k-points. Near the edges the fit misses a point that is left out of it by about 15 meV, on average.", "The bands have an overlap of 1.09 eV, against an overlap of 0.96 eV in r²SCAN with spin–orbit coupling. A narrow gap or an overlap can change much with the method, and these results with it. HSE06 places f bands only roughly, so these results would be unreliable if the narrow f bands of La lay near a band edge, which this calculation doesn't tell.", "Within 0.3 eV of their bottom, the conduction bands have minima at the zone-boundary point k = (0, 0, 1) (one valley). Here k is in the reciprocal axes of the conventional cell. Near the valence band's top the fit misses one of HSE06's own levels by 47 meV. Valleys with a barrier of under 15 meV between them count as one.", "BoltzTraP2 interpolated the bands from 663 k-points that symmetry leaves distinct, and misses further points in and around the overlap by about 5 meV.", "If the real crystal has a gap, even HSE06 may leave it too narrow or closed, since the structure was relaxed without one, which can move the bonds that set it.", "The undoped crystal's own electrons and holes change the coefficient by 10 μV/K or more up to 10²⁰ per cm³ at 300 K, up to 10²¹ at 600 K and up to 10²¹ at 900 K, and the second set's often at heavier doping and lower temperature too. Those values hang on the overlap, and on giving electrons and holes the same relaxation time.", "The undoped values hang on the overlap, and the coefficient above all on the assumption that electrons and holes have the same relaxation time. At 300, 600 and 900 K the two sets disagree even in its sign, so the bands alone don't settle it.", "The highest power factor is sought among the dopings of 10¹⁷ to 10²¹ per cm³ that give the coefficient the carriers' own sign, and leave the Fermi level within 0.5 eV of the overlap. At 300, 600 and 900 K it is still rising at one of those limits. At 300, 600 and 900 K its coefficient is under 100 μV/K in size, so the carriers' own conduction of heat would leave a poor thermoelectric.", "The remaining notes are on the crystal's structure and ground state.", "The crystal's relaxation began in space group I4_1md with 14 atoms in the primitive cell, and ended within 0.03 Å of the higher symmetry of space group I4_1/amd."]}, "run_times": {"this_property": ["r²SCAN+SOC single point with band energies, 10 runs (14 atoms, 288 k-points): from 10 s (bands at 4 k-points) to 51 s (bands at 126 k-points) on 16 vCPUs (Intel Xeon), summing to 4.8 min.", "Gaussian-process model of a hybrid's correction to the bands, 4 runs: 1 to 2 s each on 4 vCPUs (AMD EPYC), summing to 5 s.", "HSE06+SOC single point with band energies, 3 runs (14 atoms, 75 k-points, light settings): from 1.8 min to 2.3 min (both of those: bands at 12 k-points) on 16 vCPUs (Intel Xeon), summing to 6.3 min.", "BoltzTraP2, band interpolation and Boltzmann transport (14 atoms, 16 bands, 663 irreducible k-points): 21 s on 4 vCPUs (AMD EPYC).", "BoltzTraP2, band interpolation and search for valleys (14 atoms, 16 bands, 663 irreducible k-points): 13 s on 4 vCPUs (AMD EPYC).", "Together these used 3.0 vCPU-hours."]}}